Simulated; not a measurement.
{"material": "NbSi₂ on GaAs(001)", "family": "semiconductors under one contact", "design": {"semiconductor": "GaAs", "face": "(001)", "contact": "NbSi2"}, "name": "NbSi₂ on GaAs(001)", "semiconductor": "GaAs", "semiconductor_face": "(001)", "contact": "NbSi2", "contact_structure": "CrSi₂ type", "contact_space_group": "P6_222", "spin": "none, so any magnetic order is left out", "terminating_element": null, "segregated_element": null, "method": "Periodic cells of alternating semiconductor and contact, each with two interfaces and its own orientation of the contact, which takes the strain. The learned potential PET-MAD chose each cell's endings and arrangement. Our DFT code then relaxed all but the semiconductor's middle in r²SCAN (PAW, 480 eV). A barrier joins r²SCAN's Fermi level to the bulk's HSE06 band edges through the electrostatic potential in that middle, with spin–orbit coupling in the valence edge. It and the interface energy are means of the cell's two interfaces. The interface energy is against the bulk semiconductor and the strained contact, whose strain energy is the learned potential's, at the chemical potentials given, and against the pure element for any added atoms. A relaxation has settled once its forces are under 0.12 eV/Å and the next step promises under 0.03 eV, or once they are under 0.35 eV/Å and two steps have gained under 0.03 eV.", "check_against_measurements": {"summary": "The calculated electron barriers were compared with 84 published values, for cleanly laid metals and a few silicides on 16 semiconductors, and their difference between two semiconductors under one contact was 0.42 eV off (root mean square), or 0.38 eV without two partly finished cases. Diamond, SiC, GaN and ZnO were then set aside, as their barriers had been 0.6 to 1.2 eV off in separate checks of changing the contact, and on the other eleven it was 0.30 eV off, against 0.58 eV for predicting none, with barriers that were 0.16 eV too low on average, and nearly 0.4 eV on ZnS, ZnTe and CdTe. The difference between two contacts on one III–V crystal was worse than predicting none, and so was that between two nitrides or other such compounds on Si or Ge. On Ge, counting a later comparison, six of the seven contacts that were calculated under 0.35 eV measure 0.49 to 0.60. The ordered alloys, InAs, GaSb, AlSb, AlP, BP, BAs, BeTe, CdSe, the polar faces of CdS, compound contacts on any of these but Si and Ge, hole barriers, interface energies and the effect of changing the face are unchecked.", "properties": {"electron barrier": {"bar": "missed, with an error in a change of 0.42 eV, against a bar of 0.40 and 1.50 for predicting no change, once two partly finished cases are counted", "least_change_taken_as_resolved": "0.45 eV"}}, "failed": {"a barrier's change between two contacts on one III–V crystal": "an error in a change of 0.22 eV, against a bar of 0.40 and 0.17 for predicting no change", "a barrier's change between two nitrides or other such compounds on Si or Ge": "an error in a change of 0.36 eV, against a bar of 0.40 and 0.26 for predicting no change"}}, "notes": ["arsenic's chemical potential is against its layers as r²SCAN relaxed them, which lie much further apart than in grey arsenic", "every interface is clean and at 0 K; the search lets the outer 3 to 4 Å of each crystal mix, which for a reactive metal can take up most or all of the contact, as that may be only 11 Å thick", "the search is short and can miss the lowest arrangement, and the barriers have no image lowering or band bending", "the k-mesh is shifted to leave out the zone's centre, so states at a band's very edge aren't sampled; a negative barrier means that the Fermi level lies in the band, and its size is rough", "VASP supplied the band edges' small steps from the k-mesh to the true extrema, and the spin–orbit shift"], "caution": "Some of these results are doubtful; see the notes after them.", "electron_barrier_eV": 0.53, "hole_barrier_eV": 0.7, "hse06_band_gap_eV": 1.23, "interface_energy_J_per_m2": 1.46, "values_are": "means over the cells", "cells_without_a_result": 0, "barrier_standard_error_eV": 0.08, "barrier_standard_error_is": "from the 0.14 eV by which such a contact's cells usually scatter", "chemical_potentials_against_the_elements_eV": {"Ga": -0.45, "As": -0.45, "Nb": -0.8, "Si": -0.4}, "cells": [{"contact_face": "(10-10)", "contact_strains_percent": [3.8, -1.9], "area_angstrom2": 96.5, "formula": "As54Ga49Nb33Si58", "electron_barrier_eV": 0.57, "hole_barrier_eV": 0.66, "interface_energy_J_per_m2": 1.29, "rough_electron_barriers_at_the_semiconductors_upper_and_lower_faces_from_the_field_in_its_middle_eV": [0.48, 0.66], "k_mesh": [4, 2, 1], "largest_force_eV_per_angstrom": 0.043, "relaxation_settled": true, "thickest_mixed_layer_angstrom": 0.0, "contact_atoms": 91, "contact_atoms_over_3.6_angstrom_from_the_semiconductors": 56, "structure_from_the_learned_potential": {"lattice_angstrom": [[8.019, 0.0, 0.0], [0.0, 12.029, 0.0], [-2.106, -6.002, 38.502]], "species": ["Nb", "Nb", "Nb", "Si", "Si", "Si", "Si", "Si", "Si", "Si", "Si", "Si", "Nb", "Nb", "Nb", "Nb", "Nb", "Nb", "Si", "Ga", "As", "As", "As", "As", "As", "As", "Ga", "Ga", "Ga", "Ga", "Ga", "Ga", "As", "As", "As", "As", "As", "As", "Ga", "Ga", "Ga", "Ga", "Ga", "Ga", "As", "As", "As", "As", "As", "As", "Ga", "Ga", "Ga", "Ga", "Ga", "Ga", "As", "As", "As", "As", "As", "As", "Ga", "Ga", "Ga", "Ga", "Ga", "Ga", "As", "As", "As", "As", "As", "As", "Ga", "Ga", "Ga", "Ga", "Ga", "Ga", "As", "As", "As", "As", "As", "As", "Ga", "Ga", "Ga", "Ga", "Ga", "Ga", "As", "As", "As", "As", "As", "As", "Ga", "Ga", "Ga", "Ga", "Ga", "Ga", "As", "As", "As", "As", "As", "As", "Ga", "Ga", "Ga", "Ga", "Ga", "Ga", "As", "As", "As", "As", "As", "As", "Si", "Si", "Si", "Nb", "Nb", "Nb", "Nb", "Nb", "Nb", "Si", "Si", "Si", "Si", "Si", "Si", "Si", "Si", "Si", "Nb", "Nb", "Nb", "Si", "Si", "Si", "Si", "Si", "Si", "Si", "Si", "Si", "Nb", "Nb", "Nb", "Nb", "Nb", "Nb", "Si", "Si", "Si", "Si", "Si", "Si", "Si", "Si", "Si", "Nb", "Nb", "Nb", "Si", "Si", "Si", "Si", "Si", "Si", "Si", "Si", "Si", "Nb", "Nb", "Nb", "Nb", "Nb", "Nb", "Si", "Si", "Si", "Si", "Si", "Si", "Si", "Si", "Si"], "cartesian_positions_angstrom": [[0.78, 8.02, -15.247], [3.439, 3.984, -15.236], [6.12, 12.017, -15.194], [4.536, 6.344, -14.665], [7.7, 5.667, -14.646], [7.228, 2.352, -14.527], [2.314, 1.668, -14.511], [5.022, 9.676, -14.516], [1.903, 10.332, -14.495], [4.804, 2.004, -13.996], [7.446, 9.988, -13.968], [2.107, 6.008, -13.97], [3.346, 8.251, -13.221], [6.244, 7.511, -13.219], [5.948, 4.484, -13.22], [0.908, 3.758, -13.211], [3.619, 11.748, -13.196], [0.579, 0.281, -13.196], [3.408, 3.923, -12.533], [0.837, 8.089, -12.415], [7.904, 5.807, -11.55], [4.163, 6.155, -11.539], [8.013, 10.292, -11.389], [3.979, 1.803, -11.372], [0.042, 2.057, -11.35], [3.977, 9.974, -11.31], [2.02, 5.993, -10.048], [6.028, 1.977, -9.973], [6.004, 10.077, -9.955], [2.011, 10.073, -9.887], [6.04, 5.987, -9.898], [1.98, 1.929, -9.87], [1.98, 7.992, -8.572], [2.034, 4.01, -8.559], [6.055, 8.034, -8.547], [5.997, 3.977, -8.519], [6.011, 0.012, -8.497], [1.993, 12.016, -8.416], [4.016, 8.012, -7.145], [0.011, 4.013, -7.126], [0.01, 7.997, -7.092], [4.005, 4.025, -7.086], [4.02, 0.001, -7.057], [7.995, -0.001, -7.049], [4.009, 2.016, -5.666], [4.011, 6.03, -5.684], [4.013, 10.002, -5.682], [8.019, 2.021, -5.672], [8.02, 5.999, -5.679], [8.019, 10.005, -5.668], [6.015, 10.024, -4.253], [6.015, 2.005, -4.253], [6.015, 6.015, -4.253], [2.005, 10.024, -4.253], [2.005, 2.005, -4.253], [2.005, 6.015, -4.253], [6.015, 0.0, -2.835], [6.015, 4.01, -2.835], [6.015, 8.019, -2.835], [2.005, 12.029, -2.835], [2.005, 4.01, -2.835], [2.005, 8.019, -2.835], [0.0, 8.019, -1.418], [0.0, 0.0, -1.418], [0.0, 4.01, -1.418], [4.01, 8.019, -1.418], [4.01, 0.0, -1.418], [4.01, 4.01, -1.418], [0.0, 10.024, 0.0], [0.0, 2.005, 0.0], [0.0, 6.015, 0.0], [4.01, 10.024, 0.0], [4.01, 2.005, 0.0], [4.01, 6.015, 0.0], [2.005, 6.015, 1.418], [2.005, 10.024, 1.418], [2.005, 2.005, 1.418], [6.015, 6.015, 1.418], [6.015, 10.024, 1.418], [6.015, 2.005, 1.418], [2.005, 8.019, 2.835], [2.005, 12.029, 2.835], [2.005, 4.01, 2.835], [6.015, 8.019, 2.835], [6.015, 12.029, 2.835], [6.015, 4.01, 2.835], [4.01, 4.01, 4.253], [4.01, 8.019, 4.253], [4.01, 0.0, 4.253], [8.019, 4.01, 4.253], [8.019, 8.019, 4.253], [8.019, 0.0, 4.253], [4.008, 6.014, 5.688], [3.982, 10.012, 5.665], [4.037, 2.017, 5.665], [8.017, 6.014, 5.707], [8.018, 10.004, 5.677], [8.021, 2.024, 5.677], [5.989, 9.991, 7.047], [2.03, 2.047, 7.049], [6.024, 2.1, 7.105], [1.995, 9.938, 7.106], [2.013, 6.045, 7.129], [6.0, 5.991, 7.129], [1.992, 12.018, 8.402], [6.027, 0.017, 8.402], [5.869, 8.016, 8.502], [2.143, 4.019, 8.504], [1.92, 8.01, 8.661], [6.096, 4.025, 8.662], [4.01, 12.032, 9.735], [-0.001, 0.003, 9.808], [7.801, 7.944, 9.998], [0.213, 4.085, 10.004], [4.06, 4.148, 10.108], [3.956, 7.888, 10.109], [7.268, 10.089, 11.324], [0.758, 1.942, 11.327], [4.339, 1.821, 11.397], [3.687, 10.213, 11.398], [1.537, 5.833, 11.488], [6.492, 6.208, 11.489], [4.013, 6.023, 11.916], [6.618, 1.956, 12.443], [1.408, 10.076, 12.443], [2.914, 3.659, 12.867], [5.116, 8.384, 12.868], [7.817, 4.333, 12.912], [0.212, 7.706, 12.915], [5.534, 11.62, 12.967], [2.496, 0.418, 12.968], [5.35, 4.007, 13.748], [2.679, 8.039, 13.753], [0.005, 0.009, 13.824], [1.507, 5.754, 14.336], [6.524, 6.283, 14.34], [1.183, 2.312, 14.353], [6.85, 9.728, 14.352], [4.199, 1.732, 14.389], [3.83, 10.309, 14.392], [4.014, 6.018, 14.976], [6.687, 2.006, 15.062], [1.341, 10.031, 15.062], [7.78, 4.378, 15.646], [2.432, 0.384, 15.654], [5.103, 8.372, 15.626], [2.929, 3.667, 15.631], [5.601, 11.657, 15.659], [0.253, 7.659, 15.648], [2.685, 8.013, 16.322], [5.349, 4.025, 16.32], [0.008, 0.005, 16.36], [1.56, 5.696, 17.061], [4.233, 1.694, 17.076], [6.896, 9.688, 17.068], [6.469, 6.342, 17.062], [1.132, 2.35, 17.069], [3.796, 10.345, 17.075], [4.013, 6.017, 17.835], [6.69, 2.011, 17.864], [1.336, 10.023, 17.861], [0.178, 7.742, 18.475], [2.857, 3.749, 18.468], [5.524, 11.755, 18.466], [7.849, 4.293, 18.479], [2.503, 0.282, 18.467], [5.171, 8.287, 18.47], [2.675, 8.019, 19.151], [5.35, 4.016, 19.154], [0.003, 0.003, 19.142], [6.441, 6.382, 19.788], [1.103, 2.378, 19.778], [3.767, 10.389, 19.775], [1.59, 5.654, 19.79], [4.264, 1.647, 19.78], [6.928, 9.658, 19.781], [1.339, 10.027, 20.469], [4.017, 6.019, 20.495], [6.696, 2.006, 20.479], [0.212, 7.699, 21.199], [2.896, 3.692, 21.194], [5.562, 11.703, 21.167], [5.134, 8.346, 21.195], [7.814, 4.338, 21.2], [2.464, 0.328, 21.164], [2.672, 8.015, 21.97], [5.353, 4.014, 21.974], [0.001, 0.004, 21.976], [6.849, 9.755, 22.598], [1.5, 5.739, 22.618], [4.181, 1.741, 22.605], [6.524, 6.29, 22.62], [1.178, 2.286, 22.594], [3.847, 10.289, 22.605]]}, "structure_relaxed_in_r2scan": {"lattice_angstrom": [[8.019, 0.0, 0.0], [0.0, 12.029, 0.0], [-2.098, -5.993, 38.544]], "species": ["Nb", "Nb", "Nb", "Si", "Si", "Si", "Si", "Si", "Si", "Si", "Si", "Si", "Nb", "Nb", "Nb", "Nb", "Nb", "Nb", "Si", "Ga", "As", "As", "As", "As", "As", "As", "Ga", "Ga", "Ga", "Ga", "Ga", "Ga", "As", "As", "As", "As", "As", "As", "Ga", "Ga", "Ga", "Ga", "Ga", "Ga", "As", "As", "As", "As", "As", "As", "Ga", "Ga", "Ga", "Ga", "Ga", "Ga", "As", "As", "As", "As", "As", "As", "Ga", "Ga", "Ga", "Ga", "Ga", "Ga", "As", "As", "As", "As", "As", "As", "Ga", "Ga", "Ga", "Ga", "Ga", "Ga", "As", "As", "As", "As", "As", "As", "Ga", "Ga", "Ga", "Ga", "Ga", "Ga", "As", "As", "As", "As", "As", "As", "Ga", "Ga", "Ga", "Ga", "Ga", "Ga", "As", "As", "As", "As", "As", "As", "Ga", "Ga", "Ga", "Ga", "Ga", "Ga", "As", "As", "As", "As", "As", "As", "Si", "Si", "Si", "Nb", "Nb", "Nb", "Nb", "Nb", "Nb", "Si", "Si", "Si", "Si", "Si", "Si", "Si", "Si", "Si", "Nb", "Nb", "Nb", "Si", "Si", "Si", "Si", "Si", "Si", "Si", "Si", "Si", "Nb", "Nb", "Nb", "Nb", "Nb", "Nb", "Si", "Si", "Si", "Si", "Si", "Si", "Si", "Si", "Si", "Nb", "Nb", "Nb", "Si", "Si", "Si", "Si", "Si", "Si", "Si", "Si", "Si", "Nb", "Nb", "Nb", "Nb", "Nb", "Nb", "Si", "Si", "Si", "Si", "Si", "Si", "Si", "Si", "Si"], "cartesian_positions_angstrom": [[0.762, 8.014, -15.265], [3.428, 3.971, -15.249], [6.113, 12.01, -15.198], [4.499, 6.327, -14.669], [7.704, 5.666, -14.652], [7.177, 2.369, -14.554], [2.302, 1.634, -14.5], [5.044, 9.628, -14.543], [1.884, 10.349, -14.491], [4.774, 1.977, -14.035], [7.446, 9.979, -13.999], [2.088, 6.013, -13.984], [3.325, 8.268, -13.242], [6.241, 7.508, -13.239], [5.931, 4.455, -13.236], [0.895, 3.739, -13.238], [3.685, 11.72, -13.231], [0.49, 0.278, -13.23], [3.366, 3.952, -12.523], [0.821, 8.06, -12.399], [7.888, 5.794, -11.538], [4.151, 6.164, -11.531], [8.039, 10.296, -11.37], [4.003, 1.784, -11.385], [0.09, 2.052, -11.328], [3.942, 9.973, -11.292], [2.007, 6.022, -10.047], [6.058, 1.974, -9.99], [5.996, 10.068, -9.976], [1.999, 10.093, -9.848], [6.035, 5.987, -9.888], [2.019, 1.957, -9.853], [1.976, 8.007, -8.544], [2.035, 4.036, -8.546], [6.046, 8.044, -8.543], [5.994, 3.966, -8.518], [6.022, 0.008, -8.505], [2.014, 12.041, -8.387], [4.011, 8.018, -7.14], [0.01, 4.013, -7.128], [-0.0, 8.002, -7.087], [4.008, 4.027, -7.084], [4.044, 0.006, -7.05], [7.999, 0.006, -7.052], [4.012, 2.022, -5.658], [4.014, 6.034, -5.677], [4.016, 10.008, -5.674], [8.017, 2.024, -5.667], [8.017, 6.0, -5.673], [8.018, 10.013, -5.664], [6.015, 10.024, -4.253], [6.015, 2.005, -4.253], [6.015, 6.015, -4.253], [2.005, 10.024, -4.253], [2.005, 2.005, -4.253], [2.005, 6.015, -4.253], [6.015, 0.0, -2.835], [6.015, 4.01, -2.835], [6.015, 8.019, -2.835], [2.005, 12.029, -2.835], [2.005, 4.01, -2.835], [2.005, 8.019, -2.835], [0.0, 8.019, -1.418], [0.0, 0.0, -1.418], [0.0, 4.01, -1.418], [4.01, 8.019, -1.418], [4.01, 0.0, -1.418], [4.01, 4.01, -1.418], [0.0, 10.024, 0.0], [0.0, 2.005, 0.0], [0.0, 6.015, 0.0], [4.01, 10.024, 0.0], [4.01, 2.005, 0.0], [4.01, 6.015, 0.0], [2.005, 6.015, 1.418], [2.005, 10.024, 1.418], [2.005, 2.005, 1.418], [6.015, 6.015, 1.418], [6.015, 10.024, 1.418], [6.015, 2.005, 1.418], [2.005, 8.019, 2.835], [2.005, 12.029, 2.835], [2.005, 4.01, 2.835], [6.015, 8.019, 2.835], [6.015, 12.029, 2.835], [6.015, 4.01, 2.835], [4.01, 4.01, 4.253], [4.01, 8.019, 4.253], [4.01, 0.0, 4.253], [8.019, 4.01, 4.253], [8.019, 8.019, 4.253], [8.019, 0.0, 4.253], [4.009, 6.015, 5.688], [3.978, 10.011, 5.652], [4.04, 2.018, 5.652], [8.019, 6.015, 5.697], [8.007, 10.006, 5.668], [8.03, 2.024, 5.668], [5.979, 9.976, 7.043], [2.039, 2.057, 7.044], [6.028, 2.09, 7.088], [1.99, 9.942, 7.088], [2.009, 6.038, 7.128], [6.01, 5.994, 7.128], [2.005, 12.022, 8.367], [6.012, 0.01, 8.366], [5.845, 8.014, 8.514], [2.172, 4.019, 8.514], [1.885, 8.013, 8.633], [6.132, 4.02, 8.633], [4.008, 12.032, 9.733], [-0.002, 0.003, 9.744], [7.785, 7.987, 10.007], [0.231, 4.048, 10.007], [4.127, 4.229, 10.096], [3.89, 7.809, 10.097], [7.333, 10.174, 11.304], [0.683, 1.861, 11.303], [4.299, 1.845, 11.369], [3.717, 10.191, 11.369], [1.518, 5.824, 11.521], [6.499, 6.213, 11.522], [4.009, 6.018, 11.889], [6.593, 1.945, 12.491], [1.423, 10.093, 12.492], [2.871, 3.712, 12.911], [5.145, 8.326, 12.91], [7.828, 4.33, 12.942], [0.189, 7.707, 12.943], [5.498, 11.596, 12.956], [2.519, 0.441, 12.955], [5.336, 4.015, 13.774], [2.681, 8.023, 13.774], [-0.001, 0.004, 13.815], [1.503, 5.764, 14.356], [6.514, 6.273, 14.356], [1.177, 2.293, 14.352], [6.84, 9.743, 14.353], [4.177, 1.744, 14.396], [3.84, 10.292, 14.397], [4.008, 6.018, 15.027], [6.683, 2.017, 15.1], [1.333, 10.019, 15.1], [7.772, 4.366, 15.676], [2.43, 0.372, 15.653], [5.104, 8.365, 15.652], [2.912, 3.672, 15.652], [5.588, 11.665, 15.654], [0.245, 7.671, 15.676], [2.683, 8.015, 16.373], [5.334, 4.023, 16.372], [-0.001, 0.003, 16.386], [1.554, 5.694, 17.067], [4.22, 1.7, 17.073], [6.895, 9.701, 17.072], [6.463, 6.343, 17.067], [1.121, 2.334, 17.071], [3.798, 10.337, 17.074], [4.008, 6.018, 17.874], [6.683, 2.011, 17.881], [1.333, 10.026, 17.879], [0.172, 7.739, 18.498], [2.845, 3.739, 18.488], [5.517, 11.752, 18.477], [7.844, 4.297, 18.496], [2.5, 0.282, 18.476], [5.171, 8.298, 18.49], [2.671, 8.023, 19.182], [5.345, 4.014, 19.179], [-0.001, 0.003, 19.176], [6.434, 6.375, 19.814], [1.093, 2.371, 19.802], [3.762, 10.389, 19.799], [1.582, 5.659, 19.813], [4.255, 1.649, 19.8], [6.923, 9.666, 19.802], [1.336, 10.022, 20.497], [4.01, 6.018, 20.52], [6.679, 2.015, 20.5], [0.205, 7.711, 21.222], [2.885, 3.696, 21.216], [5.565, 11.711, 21.188], [5.133, 8.34, 21.216], [7.81, 4.325, 21.22], [2.45, 0.326, 21.183], [2.67, 8.03, 21.984], [5.346, 4.005, 21.993], [-0.003, 0.005, 21.992], [6.842, 9.744, 22.638], [1.478, 5.742, 22.656], [4.167, 1.717, 22.628], [6.539, 6.288, 22.655], [1.174, 2.3, 22.633], [3.844, 10.32, 22.632]]}}, {"contact_face": "(0001)", "contact_strains_percent": [0.3, -3.5], "area_angstrom2": 96.5, "formula": "As54Ga49Nb32Si60", "electron_barrier_eV": 0.45, "hole_barrier_eV": 0.78, "interface_energy_J_per_m2": 1.71, "rough_electron_barriers_at_the_semiconductors_upper_and_lower_faces_from_the_field_in_its_middle_eV": [0.53, 0.37], "k_mesh": [4, 2, 1], "largest_force_eV_per_angstrom": 0.119, "relaxation_settled": true, "thickest_mixed_layer_angstrom": 0.2, "contact_atoms": 92, "contact_atoms_over_3.6_angstrom_from_the_semiconductors": 60, "structure_from_the_learned_potential": {"lattice_angstrom": [[-8.019, 0.0, 0.0], [-4.01, -12.029, 0.0], [3.997, 3.199, 38.244]], "species": ["Nb", "Si", "Nb", "Si", "Nb", "Si", "Si", "Si", "Si", "Si", "Nb", "Si", "Nb", "Si", "Si", "Si", "Si", "Si", "Si", "Nb", "Si", "Si", "Nb", "Nb", "Si", "Si", "Si", "Si", "Nb", "Nb", "Ga", "As", "Nb", "As", "As", "As", "As", "As", "Ga", "Ga", "Ga", "Ga", "Ga", "Ga", "As", "As", "As", "As", "As", "As", "Ga", "Ga", "Ga", "Ga", "Ga", "Ga", "As", "As", "As", "As", "As", "As", "Ga", "Ga", "Ga", "Ga", "Ga", "Ga", "As", "As", "As", "As", "As", "As", "Ga", "Ga", "Ga", "Ga", "Ga", "Ga", "As", "As", "As", "As", "As", "As", "Ga", "Ga", "Ga", "Ga", "Ga", "Ga", "As", "As", "As", "As", "As", "As", "Ga", "Ga", "Ga", "Ga", "Ga", "Ga", "As", "As", "As", "As", "As", "As", "Ga", "Ga", "Ga", "Ga", "Ga", "Ga", "As", "As", "As", "As", "As", "As", "Ga", "Ga", "Ga", "Ga", "Ga", "Ga", "As", "As", "As", "As", "Nb", "As", "As", "Si", "Si", "Si", "Si", "Nb", "Nb", "Nb", "Nb", "Si", "Si", "Si", "Si", "Si", "Si", "Nb", "Nb", "Nb", "Nb", "Nb", "Nb", "Si", "Si", "Si", "Si", "Si", "Si", "Si", "Si", "Si", "Si", "Si", "Si", "Si", "Si", "Si", "Si", "Si", "Si", "Si", "Si", "Nb", "Nb", "Nb", "Nb", "Nb", "Si", "Si", "Si", "Si", "Si", "Nb", "Nb", "Nb", "Nb", "Nb", "Si", "Si", "Si", "Si", "Si"], "cartesian_positions_angstrom": [[-8.043, -7.63, -16.047], [-9.383, -10.097, -16.04], [-4.037, -0.418, -16.042], [-6.704, -9.975, -16.037], [-4.035, -10.037, -16.031], [-9.397, -5.29, -15.981], [-2.677, -2.768, -15.983], [-5.393, -2.878, -15.972], [-6.728, -0.336, -15.991], [-1.351, -0.477, -15.988], [-8.045, -2.818, -15.983], [-6.69, -5.177, -15.962], [-4.033, -5.228, -15.968], [-5.369, -7.7, -15.942], [-2.689, -7.576, -15.943], [-5.466, -0.406, -13.875], [-10.62, -10.026, -13.865], [-5.467, -10.023, -13.863], [-2.62, -0.41, -13.858], [-8.044, -10.078, -13.825], [-6.686, -7.666, -13.802], [-9.389, -7.664, -13.806], [-4.047, -2.783, -13.792], [-8.028, -5.276, -13.771], [-1.436, -2.824, -13.774], [-2.613, -5.23, -13.762], [-6.713, -2.773, -13.748], [-5.368, -5.292, -13.741], [-8.05, -0.337, -13.693], [-4.026, -7.708, -13.668], [-8.109, -12.03, -11.857], [-4.023, -10.012, -11.726], [-6.048, -4.022, -11.597], [-7.962, -1.955, -11.523], [-4.059, -6.061, -11.518], [-8.023, -5.924, -11.308], [-8.028, -9.712, -11.204], [-3.931, -2.316, -11.181], [-5.909, -10.031, -10.017], [-10.155, -9.959, -10.012], [-2.07, -5.987, -9.971], [-6.014, -6.232, -9.933], [-1.836, -2.087, -9.898], [-6.073, -1.879, -9.867], [-1.951, -0.012, -8.571], [-6.035, -4.053, -8.564], [-10.096, -7.995, -8.536], [-10.045, -11.936, -8.499], [-1.984, -4.051, -8.487], [-5.974, -8.114, -8.458], [-7.98, -12.014, -7.131], [-8.062, -8.043, -7.125], [-4.018, -3.983, -7.119], [-8.014, -4.06, -7.082], [-0.013, -0.009, -7.067], [-3.993, -7.991, -7.032], [-8.015, -6.054, -5.678], [-8.014, -2.031, -5.682], [-4.015, -5.976, -5.668], [-4.013, -1.987, -5.698], [-8.019, -10.03, -5.69], [-4.009, -10.026, -5.663], [-6.015, -10.024, -4.253], [-6.015, -6.015, -4.253], [-10.024, -10.024, -4.253], [-10.024, -6.015, -4.253], [-2.005, -2.005, -4.253], [-6.015, -2.005, -4.253], [-6.015, -8.019, -2.835], [-6.015, -4.01, -2.835], [-10.024, -8.019, -2.835], [-2.005, -4.01, -2.835], [-2.005, 0.0, -2.835], [-6.015, 0.0, -2.835], [-4.01, -12.029, -1.418], [-4.01, -8.019, -1.418], [-8.019, -12.029, -1.418], [-8.019, -8.019, -1.418], [-8.019, -4.01, -1.418], [-4.01, -4.01, -1.418], [-4.01, -10.024, 0.0], [-4.01, -6.015, 0.0], [-8.019, -10.024, 0.0], [-8.019, -6.015, 0.0], [-8.019, -2.005, 0.0], [-4.01, -2.005, 0.0], [-6.015, -2.005, 1.418], [-10.024, -10.024, 1.418], [-2.005, -2.005, 1.418], [-6.015, -10.024, 1.418], [-6.015, -6.015, 1.418], [-2.005, -6.015, 1.418], [-10.024, -12.029, 2.835], [-10.024, -8.019, 2.835], [-6.015, -12.029, 2.835], [-6.015, -8.019, 2.835], [-6.015, -4.01, 2.835], [-2.005, -4.01, 2.835], [-4.01, -4.01, 4.253], [-8.019, -12.029, 4.253], [-8.019, -4.01, 4.253], [-4.01, -12.029, 4.253], [-4.01, -8.019, 4.253], [-8.019, -8.019, 4.253], [-4.014, -2.004, 5.638], [-8.023, -10.022, 5.69], [-8.026, -2.006, 5.63], [-3.993, -10.013, 5.709], [-3.996, -6.029, 5.71], [-8.023, -6.017, 5.689], [-6.026, -1.948, 7.011], [-2.006, -2.05, 7.015], [-6.02, -6.063, 7.116], [-6.018, -9.972, 7.114], [-10.005, -6.02, 7.156], [-10.004, -10.009, 7.16], [-6.032, -3.941, 8.388], [-2.005, -0.061, 8.395], [-2.026, -3.967, 8.544], [-6.041, -0.039, 8.546], [-6.248, -8.021, 8.6], [-9.857, -8.013, 8.657], [-4.016, -7.988, 9.636], [-3.954, -0.134, 9.832], [-7.966, -3.902, 9.852], [-4.113, -3.906, 9.858], [-0.098, -0.07, 9.892], [-9.127, -8.055, 11.142], [-7.713, -5.9, 11.221], [-7.697, -10.233, 11.241], [-4.326, -5.864, 11.25], [-4.276, -10.084, 11.258], [-6.101, -8.032, 11.359], [-8.04, -2.002, 11.484], [-4.034, -2.017, 11.558], [-8.817, -5.54, 13.32], [-3.234, -5.692, 13.337], [-11.265, -10.51, 13.346], [-8.824, -10.418, 13.345], [-6.066, -5.658, 13.367], [-6.034, -10.411, 13.371], [-2.009, -3.132, 13.395], [-6.079, -0.91, 13.397], [-4.648, -7.95, 13.473], [-4.878, -3.31, 13.487], [-7.469, -8.119, 13.496], [-3.212, -0.727, 13.496], [-0.713, -0.672, 13.508], [-7.376, -3.356, 13.51], [-10.069, -8.048, 13.651], [-8.071, -6.821, 15.616], [-4.038, -9.256, 15.617], [-4.041, -4.428, 15.625], [-8.064, -11.649, 15.634], [-8.059, -2.021, 15.632], [-5.418, -6.888, 15.607], [-6.689, -9.19, 15.618], [-9.43, -4.443, 15.622], [-2.679, -1.973, 15.622], [-5.416, -2.072, 15.623], [-10.696, -11.638, 15.636], [-6.685, -4.415, 15.662], [-5.42, -11.656, 15.666], [-2.693, -6.746, 15.702], [-9.418, -9.337, 15.701], [-9.421, -11.602, 17.843], [-5.405, -9.186, 17.843], [-9.416, -6.78, 17.842], [-5.405, -4.371, 17.837], [-1.402, -1.965, 17.854], [-6.7, -2.088, 17.852], [-6.702, -11.711, 17.85], [-10.713, -9.302, 17.841], [-6.708, -6.899, 17.839], [-2.687, -4.475, 17.84], [-4.049, -2.024, 17.836], [-4.048, -11.654, 17.863], [-8.051, -9.246, 17.855], [-4.06, -6.834, 17.853], [-8.062, -4.425, 17.856], [-0.765, -0.826, 20.065], [-8.782, -10.459, 20.045], [-4.78, -8.043, 20.028], [-8.791, -5.625, 20.044], [-4.782, -3.22, 20.032], [-6.052, -0.826, 20.056], [-6.055, -10.453, 20.056], [-10.061, -8.048, 20.036], [-6.06, -5.629, 20.041], [-2.042, -3.228, 20.063], [-3.318, -0.831, 20.06], [-11.33, -10.46, 20.042], [-7.328, -8.041, 20.037], [-3.316, -5.632, 20.029], [-7.328, -3.223, 20.062]]}, "structure_relaxed_in_r2scan": {"lattice_angstrom": [[-8.019, 0.0, 0.0], [-4.01, -12.029, 0.0], [4.006, 3.184, 38.26]], "species": ["Nb", "Si", "Nb", "Si", "Nb", "Si", "Si", "Si", "Si", "Si", "Nb", "Si", "Nb", "Si", "Si", "Si", "Si", "Si", "Si", "Nb", "Si", "Si", "Nb", "Nb", "Si", "Si", "Si", "Si", "Nb", "Nb", "Ga", "As", "Nb", "As", "As", "As", "As", "As", "Ga", "Ga", "Ga", "Ga", "Ga", "Ga", "As", "As", "As", "As", "As", "As", "Ga", "Ga", "Ga", "Ga", "Ga", "Ga", "As", "As", "As", "As", "As", "As", "Ga", "Ga", "Ga", "Ga", "Ga", "Ga", "As", "As", "As", "As", "As", "As", "Ga", "Ga", "Ga", "Ga", "Ga", "Ga", "As", "As", "As", "As", "As", "As", "Ga", "Ga", "Ga", "Ga", "Ga", "Ga", "As", "As", "As", "As", "As", "As", "Ga", "Ga", "Ga", "Ga", "Ga", "Ga", "As", "As", "As", "As", "As", "As", "Ga", "Ga", "Ga", "Ga", "Ga", "Ga", "As", "As", "As", "As", "As", "As", "Ga", "Ga", "Ga", "Ga", "Ga", "Ga", "As", "As", "As", "As", "Nb", "As", "As", "Si", "Si", "Si", "Si", "Nb", "Nb", "Nb", "Nb", "Si", "Si", "Si", "Si", "Si", "Si", "Nb", "Nb", "Nb", "Nb", "Nb", "Nb", "Si", "Si", "Si", "Si", "Si", "Si", "Si", "Si", "Si", "Si", "Si", "Si", "Si", "Si", "Si", "Si", "Si", "Si", "Si", "Si", "Nb", "Nb", "Nb", "Nb", "Nb", "Si", "Si", "Si", "Si", "Si", "Nb", "Nb", "Nb", "Nb", "Nb", "Si", "Si", "Si", "Si", "Si"], "cartesian_positions_angstrom": [[-8.061, -7.611, -16.043], [-9.391, -10.094, -16.031], [-4.062, -0.425, -16.035], [-6.724, -9.957, -16.03], [-4.049, -10.03, -16.029], [-9.405, -5.278, -15.986], [-2.713, -2.761, -15.984], [-5.404, -2.894, -15.969], [-6.738, -0.331, -15.978], [-1.382, -0.457, -15.983], [-8.061, -2.81, -15.989], [-6.712, -5.149, -15.962], [-4.054, -5.216, -15.979], [-5.389, -7.698, -15.96], [-2.714, -7.576, -15.964], [-5.457, -0.404, -13.849], [-10.653, -10.031, -13.879], [-5.451, -10.03, -13.883], [-2.663, -0.374, -13.846], [-8.052, -10.038, -13.813], [-6.697, -7.652, -13.816], [-9.433, -7.639, -13.844], [-4.072, -2.809, -13.773], [-8.048, -5.254, -13.761], [-1.468, -2.786, -13.806], [-2.638, -5.246, -13.79], [-6.724, -2.732, -13.744], [-5.39, -5.322, -13.76], [-8.061, -0.35, -13.699], [-4.05, -7.688, -13.648], [-8.133, -11.999, -11.851], [-4.014, -10.029, -11.727], [-6.047, -4.042, -11.659], [-7.925, -1.963, -11.497], [-4.044, -6.024, -11.498], [-7.989, -5.983, -11.287], [-8.004, -9.648, -11.182], [-3.956, -2.261, -11.13], [-5.906, -10.045, -10.018], [-10.123, -9.974, -10.018], [-2.043, -5.987, -9.967], [-6.006, -6.227, -9.882], [-1.826, -2.093, -9.903], [-6.047, -1.878, -9.826], [-1.948, -0.018, -8.564], [-6.032, -4.057, -8.559], [-10.088, -8.001, -8.538], [-10.045, -11.926, -8.475], [-1.973, -4.049, -8.475], [-5.948, -8.134, -8.447], [-7.978, -12.013, -7.124], [-8.049, -8.048, -7.136], [-4.014, -3.986, -7.125], [-8.003, -4.06, -7.077], [-0.014, -0.005, -7.064], [-3.975, -7.994, -7.026], [-8.013, -6.056, -5.675], [-8.014, -2.027, -5.676], [-4.013, -5.975, -5.663], [-4.013, -1.991, -5.693], [-8.016, -10.027, -5.681], [-4.009, -10.025, -5.653], [-6.015, -10.024, -4.253], [-6.015, -6.015, -4.253], [-10.024, -10.024, -4.253], [-10.024, -6.015, -4.253], [-2.005, -2.005, -4.253], [-6.015, -2.005, -4.253], [-6.015, -8.019, -2.835], [-6.015, -4.01, -2.835], [-10.024, -8.019, -2.835], [-2.005, -4.01, -2.835], [-2.005, 0.0, -2.835], [-6.015, 0.0, -2.835], [-4.01, -12.029, -1.418], [-4.01, -8.019, -1.418], [-8.019, -12.029, -1.418], [-8.019, -8.019, -1.418], [-8.019, -4.01, -1.418], [-4.01, -4.01, -1.418], [-4.01, -10.024, 0.0], [-4.01, -6.015, 0.0], [-8.019, -10.024, 0.0], [-8.019, -6.015, 0.0], [-8.019, -2.005, 0.0], [-4.01, -2.005, 0.0], [-6.015, -2.005, 1.418], [-10.024, -10.024, 1.418], [-2.005, -2.005, 1.418], [-6.015, -10.024, 1.418], [-6.015, -6.015, 1.418], [-2.005, -6.015, 1.418], [-10.024, -12.029, 2.835], [-10.024, -8.019, 2.835], [-6.015, -12.029, 2.835], [-6.015, -8.019, 2.835], [-6.015, -4.01, 2.835], [-2.005, -4.01, 2.835], [-4.01, -4.01, 4.253], [-8.019, -12.029, 4.253], [-8.019, -4.01, 4.253], [-4.01, -12.029, 4.253], [-4.01, -8.019, 4.253], [-8.019, -8.019, 4.253], [-4.01, -1.999, 5.642], [-8.026, -10.024, 5.685], [-8.026, -2.004, 5.62], [-3.998, -10.016, 5.699], [-3.99, -6.024, 5.701], [-8.015, -6.011, 5.68], [-6.032, -1.951, 7.01], [-1.994, -2.037, 7.026], [-6.008, -6.058, 7.113], [-6.018, -9.968, 7.114], [-9.998, -6.022, 7.152], [-10.011, -10.004, 7.155], [-6.023, -3.936, 8.383], [-2.004, -0.047, 8.408], [-1.996, -3.961, 8.533], [-6.082, -0.036, 8.532], [-6.239, -8.013, 8.588], [-9.841, -8.012, 8.644], [-4.004, -7.952, 9.622], [-3.998, -0.109, 9.795], [-7.948, -3.903, 9.874], [-4.081, -3.933, 9.841], [-0.108, -0.029, 9.955], [-9.114, -8.049, 11.139], [-7.7, -5.911, 11.209], [-7.714, -10.245, 11.258], [-4.262, -5.889, 11.242], [-4.192, -9.982, 11.277], [-6.128, -8.04, 11.378], [-8.055, -2.007, 11.466], [-4.062, -2.006, 11.612], [-8.828, -5.538, 13.325], [-3.226, -5.714, 13.35], [-11.291, -10.543, 13.392], [-8.851, -10.438, 13.374], [-6.089, -5.696, 13.371], [-6.036, -10.385, 13.393], [-1.985, -3.133, 13.445], [-6.12, -0.924, 13.456], [-4.673, -7.944, 13.5], [-4.928, -3.364, 13.448], [-7.482, -8.151, 13.499], [-3.17, -0.697, 13.452], [-0.717, -0.673, 13.514], [-7.395, -3.383, 13.509], [-10.092, -8.08, 13.645], [-8.099, -6.847, 15.615], [-4.033, -9.259, 15.624], [-4.034, -4.427, 15.609], [-8.077, -11.675, 15.623], [-8.069, -2.036, 15.632], [-5.442, -6.886, 15.612], [-6.69, -9.201, 15.628], [-9.43, -4.472, 15.626], [-2.695, -1.988, 15.599], [-5.418, -2.088, 15.597], [-10.709, -11.64, 15.65], [-6.679, -4.421, 15.657], [-5.442, -11.676, 15.669], [-2.697, -6.762, 15.697], [-9.428, -9.346, 15.706], [-9.429, -11.608, 17.856], [-5.415, -9.202, 17.857], [-9.425, -6.779, 17.858], [-5.406, -4.388, 17.847], [-1.409, -1.98, 17.859], [-6.707, -2.09, 17.857], [-6.716, -11.71, 17.863], [-10.72, -9.316, 17.861], [-6.717, -6.9, 17.852], [-2.692, -4.481, 17.844], [-4.06, -2.033, 17.812], [-4.061, -11.664, 17.865], [-8.057, -9.254, 17.862], [-4.072, -6.845, 17.852], [-8.063, -4.435, 17.855], [-0.783, -0.837, 20.066], [-8.796, -10.458, 20.066], [-4.786, -8.054, 20.04], [-8.797, -5.633, 20.048], [-4.787, -3.226, 20.033], [-6.062, -0.834, 20.076], [-6.067, -10.463, 20.076], [-10.071, -8.05, 20.048], [-6.059, -5.636, 20.058], [-2.053, -3.234, 20.075], [-3.334, -0.843, 20.056], [-11.347, -10.459, 20.049], [-7.336, -8.049, 20.044], [-3.321, -5.64, 20.034], [-7.34, -3.235, 20.063]]}}, {"contact_face": "(10-10)", "contact_strains_percent": [3.8, -1.9], "area_angstrom2": 96.5, "formula": "As54Ga49Nb33Si57", "electron_barrier_eV": 0.56, "hole_barrier_eV": 0.66, "interface_energy_J_per_m2": 1.39, "rough_electron_barriers_at_the_semiconductors_upper_and_lower_faces_from_the_field_in_its_middle_eV": [0.49, 0.63], "k_mesh": [4, 2, 1], "largest_force_eV_per_angstrom": 0.052, "relaxation_settled": true, "thickest_mixed_layer_angstrom": 0.0, "contact_atoms": 90, "contact_atoms_over_3.6_angstrom_from_the_semiconductors": 57, "structure_from_the_learned_potential": {"lattice_angstrom": [[8.019, 0.0, 0.0], [0.0, 12.029, 0.0], [1.057, -6.01, 38.451]], "species": ["Nb", "Nb", "Nb", "Si", "Si", "Si", "Si", "Si", "Si", "Si", "Si", "Nb", "Nb", "Nb", "Nb", "Nb", "Nb", "Si", "Si", "As", "As", "As", "As", "As", "As", "Ga", "Ga", "Ga", "Ga", "Ga", "Ga", "As", "As", "As", "As", "As", "As", "Ga", "Ga", "Ga", "Ga", "Ga", "Ga", "As", "As", "As", "As", "As", "As", "Ga", "Ga", "Ga", "Ga", "Ga", "Ga", "As", "As", "As", "As", "As", "As", "Ga", "Ga", "Ga", "Ga", "Ga", "Ga", "As", "As", "As", "As", "As", "As", "Ga", "Ga", "Ga", "Ga", "Ga", "Ga", "As", "As", "As", "As", "As", "As", "Ga", "Ga", "Ga", "Ga", "Ga", "Ga", "As", "As", "As", "As", "As", "As", "Ga", "Ga", "Ga", "Ga", "Ga", "Ga", "As", "As", "As", "As", "As", "As", "Ga", "Ga", "Ga", "Ga", "Ga", "Ga", "As", "As", "As", "As", "As", "As", "Ga", "Si", "Si", "Nb", "Nb", "Nb", "Nb", "Nb", "Nb", "Si", "Si", "Si", "Si", "Si", "Si", "Si", "Si", "Si", "Nb", "Nb", "Nb", "Si", "Si", "Si", "Si", "Si", "Si", "Si", "Si", "Si", "Nb", "Nb", "Nb", "Nb", "Nb", "Nb", "Si", "Si", "Si", "Si", "Si", "Si", "Si", "Si", "Si", "Nb", "Nb", "Nb", "Si", "Si", "Si", "Si", "Si", "Si", "Si", "Si", "Si", "Nb", "Nb", "Nb", "Nb", "Nb", "Nb", "Si", "Si", "Si", "Si", "Si", "Si", "Si", "Si", "Si"], "cartesian_positions_angstrom": [[1.318, 10.072, -15.23], [6.68, 5.957, -15.23], [4.001, 1.999, -15.177], [3.776, 9.753, -14.493], [4.225, 6.275, -14.492], [1.233, 5.688, -14.488], [6.769, 10.342, -14.485], [6.466, 1.753, -14.421], [1.542, 2.245, -14.414], [5.402, 4.02, -13.884], [2.595, 12.01, -13.879], [0.106, 0.311, -13.136], [7.896, 3.689, -13.133], [5.031, 11.741, -13.12], [2.969, 4.292, -13.117], [5.427, 8.381, -13.101], [2.572, 7.64, -13.099], [0.292, 9.148, -13.037], [7.703, 6.873, -13.038], [4.014, 2.0, -11.712], [3.934, 9.955, -11.475], [4.088, 6.077, -11.475], [0.005, 1.998, -11.198], [0.064, 5.543, -11.184], [7.956, 10.485, -11.184], [2.165, 1.943, -10.025], [5.861, 2.054, -10.027], [5.876, 10.021, -9.904], [2.148, 6.009, -9.905], [6.007, 5.972, -9.883], [2.012, 10.055, -9.886], [2.086, 3.959, -8.543], [5.939, 0.041, -8.541], [6.025, 8.008, -8.517], [1.998, 8.019, -8.518], [2.054, 0.024, -8.489], [5.97, 3.974, -8.49], [7.995, 0.014, -7.149], [0.028, 3.99, -7.15], [4.012, 8.018, -7.097], [0.001, 8.017, -7.076], [4.015, 0.003, -7.046], [4.008, 4.004, -7.047], [4.01, 2.003, -5.641], [4.008, 6.023, -5.663], [4.012, 10.012, -5.663], [8.02, 2.002, -5.692], [8.024, 5.992, -5.689], [8.017, 10.041, -5.689], [6.015, 10.024, -4.253], [6.015, 2.005, -4.253], [6.015, 6.015, -4.253], [2.005, 10.024, -4.253], [2.005, 2.005, -4.253], [2.005, 6.015, -4.253], [6.015, 0.0, -2.835], [6.015, 4.01, -2.835], [6.015, 8.019, -2.835], [2.005, 12.029, -2.835], [2.005, 4.01, -2.835], [2.005, 8.019, -2.835], [0.0, 8.019, -1.418], [0.0, 0.0, -1.418], [0.0, 4.01, -1.418], [4.01, 8.019, -1.418], [4.01, 0.0, -1.418], [4.01, 4.01, -1.418], [0.0, 10.024, 0.0], [0.0, 2.005, 0.0], [0.0, 6.015, 0.0], [4.01, 10.024, 0.0], [4.01, 2.005, 0.0], [4.01, 6.015, 0.0], [2.005, 6.015, 1.418], [2.005, 10.024, 1.418], [2.005, 2.005, 1.418], [6.015, 6.015, 1.418], [6.015, 10.024, 1.418], [6.015, 2.005, 1.418], [2.005, 8.019, 2.835], [2.005, 12.029, 2.835], [2.005, 4.01, 2.835], [6.015, 8.019, 2.835], [6.015, 12.029, 2.835], [6.015, 4.01, 2.835], [4.01, 4.01, 4.253], [4.01, 8.019, 4.253], [4.01, 0.0, 4.253], [8.019, 4.01, 4.253], [8.019, 8.019, 4.253], [8.019, 0.0, 4.253], [3.999, 6.011, 5.69], [4.001, 10.016, 5.653], [4.031, 2.01, 5.694], [8.016, 6.019, 5.729], [7.958, 10.006, 5.653], [8.071, 2.023, 5.66], [1.964, 10.014, 6.99], [6.08, 2.029, 7.056], [5.971, 9.974, 7.107], [2.026, 2.088, 7.124], [5.978, 6.032, 7.141], [2.024, 5.996, 7.157], [1.938, -0.014, 8.397], [6.083, 12.015, 8.45], [1.973, 8.077, 8.477], [6.117, 3.999, 8.509], [5.865, 8.033, 8.66], [2.124, 4.017, 8.701], [3.995, 0.027, 9.648], [0.039, 11.756, 9.917], [7.973, 7.928, 9.911], [0.057, 4.123, 10.11], [4.257, 3.914, 10.153], [3.796, 8.239, 10.162], [6.024, 5.681, 11.456], [1.295, 6.389, 11.455], [6.71, 2.329, 11.483], [3.43, 1.56, 11.506], [4.053, 10.462, 11.524], [0.712, 9.718, 11.541], [2.337, 3.95, 12.231], [7.744, 0.202, 12.275], [5.095, 7.797, 12.397], [2.63, 8.367, 12.87], [4.866, 3.64, 12.9], [7.888, 4.375, 12.906], [7.549, 7.72, 12.95], [2.188, 11.674, 13.008], [5.259, 0.333, 13.029], [6.4, 10.042, 13.727], [3.723, 6.002, 13.74], [1.035, 2.011, 13.762], [1.291, 6.392, 14.38], [6.157, 5.625, 14.405], [6.631, 2.403, 14.411], [0.818, 9.643, 14.407], [3.478, 1.63, 14.428], [3.973, 10.414, 14.44], [2.382, 4.016, 15.039], [7.728, 0.009, 15.042], [5.067, 8.011, 15.041], [2.205, 11.76, 15.713], [4.868, 3.734, 15.705], [7.557, 7.753, 15.694], [2.577, 8.288, 15.681], [5.241, 0.279, 15.728], [7.919, 4.289, 15.704], [6.401, 10.027, 16.311], [1.045, 2.007, 16.322], [3.723, 6.014, 16.311], [3.501, 1.68, 17.123], [6.182, 5.683, 17.112], [0.841, 9.691, 17.107], [3.94, 10.353, 17.126], [6.61, 2.338, 17.121], [1.264, 6.346, 17.103], [5.063, 8.019, 17.826], [7.732, 12.028, 17.836], [2.384, 4.015, 17.821], [5.303, 0.369, 18.531], [7.979, 4.377, 18.526], [2.634, 8.386, 18.518], [2.141, 11.667, 18.532], [4.813, 3.649, 18.528], [7.49, 7.652, 18.519], [6.398, 10.019, 19.144], [1.048, 2.006, 19.16], [3.72, 6.018, 19.142], [3.535, 1.737, 19.846], [6.213, 5.741, 19.841], [0.874, 9.748, 19.833], [3.905, 10.299, 19.847], [6.581, 2.278, 19.846], [1.227, 6.294, 19.831], [7.722, 12.03, 20.45], [2.393, 4.012, 20.45], [5.058, 8.018, 20.453], [4.852, 3.676, 21.231], [7.502, 7.688, 21.226], [2.159, 11.703, 21.248], [5.262, 0.333, 21.232], [7.957, 4.335, 21.247], [2.614, 8.35, 21.227], [6.408, 10.023, 21.973], [1.05, 2.006, 21.996], [3.709, 6.018, 21.976], [6.669, 2.353, 22.687], [1.284, 6.417, 22.636], [4.005, 10.378, 22.639], [3.448, 1.66, 22.691], [6.113, 5.664, 22.637], [0.815, 9.625, 22.641]]}, "structure_relaxed_in_r2scan": {"lattice_angstrom": [[8.019, 0.0, 0.0], [0.0, 12.029, 0.0], [1.046, -6.021, 38.47]], "species": ["Nb", "Nb", "Nb", "Si", "Si", "Si", "Si", "Si", "Si", "Si", "Si", "Nb", "Nb", "Nb", "Nb", "Nb", "Nb", "Si", "Si", "As", "As", "As", "As", "As", "As", "Ga", "Ga", "Ga", "Ga", "Ga", "Ga", "As", "As", "As", "As", "As", "As", "Ga", "Ga", "Ga", "Ga", "Ga", "Ga", "As", "As", "As", "As", "As", "As", "Ga", "Ga", "Ga", "Ga", "Ga", "Ga", "As", "As", "As", "As", "As", "As", "Ga", "Ga", "Ga", "Ga", "Ga", "Ga", "As", "As", "As", "As", "As", "As", "Ga", "Ga", "Ga", "Ga", "Ga", "Ga", "As", "As", "As", "As", "As", "As", "Ga", "Ga", "Ga", "Ga", "Ga", "Ga", "As", "As", "As", "As", "As", "As", "Ga", "Ga", "Ga", "Ga", "Ga", "Ga", "As", "As", "As", "As", "As", "As", "Ga", "Ga", "Ga", "Ga", "Ga", "Ga", "As", "As", "As", "As", "As", "As", "Ga", "Si", "Si", "Nb", "Nb", "Nb", "Nb", "Nb", "Nb", "Si", "Si", "Si", "Si", "Si", "Si", "Si", "Si", "Si", "Nb", "Nb", "Nb", "Si", "Si", "Si", "Si", "Si", "Si", "Si", "Si", "Si", "Nb", "Nb", "Nb", "Nb", "Nb", "Nb", "Si", "Si", "Si", "Si", "Si", "Si", "Si", "Si", "Si", "Nb", "Nb", "Nb", "Si", "Si", "Si", "Si", "Si", "Si", "Si", "Si", "Si", "Nb", "Nb", "Nb", "Nb", "Nb", "Nb", "Si", "Si", "Si", "Si", "Si", "Si", "Si", "Si", "Si"], "cartesian_positions_angstrom": [[1.335, 10.063, -15.267], [6.678, 5.964, -15.271], [4.004, 2.0, -15.144], [3.805, 9.75, -14.511], [4.208, 6.277, -14.51], [1.241, 5.702, -14.504], [6.771, 10.326, -14.504], [6.49, 1.767, -14.438], [1.518, 2.233, -14.437], [5.408, 4.041, -13.964], [2.604, 11.987, -13.969], [0.094, 0.322, -13.107], [7.917, 3.679, -13.108], [5.062, 11.746, -13.142], [2.951, 4.282, -13.14], [5.464, 8.425, -13.091], [2.545, 7.602, -13.092], [0.306, 9.145, -13.083], [7.704, 6.882, -13.084], [4.007, 1.999, -11.728], [3.974, 9.977, -11.467], [4.045, 6.054, -11.468], [-0.002, 2.0, -11.155], [0.08, 5.599, -11.192], [7.94, 10.432, -11.192], [2.184, 1.954, -10.019], [5.832, 2.049, -10.02], [5.881, 10.005, -9.872], [2.139, 6.028, -9.872], [5.994, 5.976, -9.921], [2.025, 10.057, -9.92], [2.077, 3.966, -8.532], [5.941, 0.039, -8.531], [6.023, 7.988, -8.501], [1.996, 8.046, -8.501], [2.051, 0.016, -8.492], [5.967, 3.988, -8.492], [7.998, 0.014, -7.148], [0.02, 3.992, -7.148], [4.009, 8.018, -7.09], [-0.0, 8.018, -7.069], [4.01, 0.0, -7.046], [4.008, 4.006, -7.046], [4.01, 2.003, -5.641], [4.007, 6.022, -5.66], [4.012, 10.014, -5.659], [8.019, 2.003, -5.692], [8.024, 5.992, -5.685], [8.014, 10.044, -5.686], [6.015, 10.024, -4.253], [6.015, 2.005, -4.253], [6.015, 6.015, -4.253], [2.005, 10.024, -4.253], [2.005, 2.005, -4.253], [2.005, 6.015, -4.253], [6.015, 0.0, -2.835], [6.015, 4.01, -2.835], [6.015, 8.019, -2.835], [2.005, 12.029, -2.835], [2.005, 4.01, -2.835], [2.005, 8.019, -2.835], [0.0, 8.019, -1.418], [0.0, 0.0, -1.418], [0.0, 4.01, -1.418], [4.01, 8.019, -1.418], [4.01, 0.0, -1.418], [4.01, 4.01, -1.418], [0.0, 10.024, 0.0], [0.0, 2.005, 0.0], [0.0, 6.015, 0.0], [4.01, 10.024, 0.0], [4.01, 2.005, 0.0], [4.01, 6.015, 0.0], [2.005, 6.015, 1.418], [2.005, 10.024, 1.418], [2.005, 2.005, 1.418], [6.015, 6.015, 1.418], [6.015, 10.024, 1.418], [6.015, 2.005, 1.418], [2.005, 8.019, 2.835], [2.005, 12.029, 2.835], [2.005, 4.01, 2.835], [6.015, 8.019, 2.835], [6.015, 12.029, 2.835], [6.015, 4.01, 2.835], [4.01, 4.01, 4.253], [4.01, 8.019, 4.253], [4.01, 0.0, 4.253], [8.019, 4.01, 4.253], [8.019, 8.019, 4.253], [8.019, 0.0, 4.253], [4.006, 6.014, 5.688], [4.006, 10.022, 5.663], [4.023, 2.016, 5.673], [8.031, 6.023, 5.722], [7.993, 10.011, 5.658], [8.061, 2.026, 5.647], [1.984, 10.003, 7.041], [6.065, 2.056, 7.037], [5.998, 10.0, 7.094], [2.02, 2.088, 7.101], [5.993, 6.035, 7.129], [2.037, 6.004, 7.167], [1.954, 0.016, 8.391], [6.078, 12.061, 8.412], [1.995, 8.059, 8.539], [6.11, 4.012, 8.507], [5.9, 8.048, 8.609], [2.118, 4.01, 8.673], [4.014, 0.132, 9.666], [0.026, 12.005, 9.904], [7.946, 7.957, 9.952], [0.065, 4.063, 10.108], [4.236, 3.896, 10.149], [3.897, 8.29, 10.151], [6.049, 5.654, 11.45], [1.315, 6.398, 11.471], [6.662, 2.297, 11.477], [3.364, 1.575, 11.542], [4.048, 10.496, 11.468], [0.701, 9.723, 11.556], [2.342, 3.992, 12.261], [7.726, -0.005, 12.285], [5.053, 7.81, 12.381], [2.583, 8.349, 12.932], [4.85, 3.638, 12.892], [7.873, 4.346, 12.897], [7.523, 7.682, 12.946], [2.181, 11.649, 12.999], [5.274, 0.34, 12.994], [6.381, 10.01, 13.687], [3.707, 5.974, 13.745], [1.034, 1.992, 13.72], [1.281, 6.345, 14.36], [6.146, 5.636, 14.369], [6.639, 2.352, 14.372], [0.778, 9.633, 14.406], [3.462, 1.629, 14.398], [3.973, 10.387, 14.41], [2.371, 3.991, 15.067], [7.728, -0.013, 15.042], [5.046, 8.001, 15.046], [2.208, 11.721, 15.696], [4.868, 3.716, 15.688], [7.547, 7.724, 15.675], [2.548, 8.286, 15.672], [5.224, 0.274, 15.693], [7.895, 4.27, 15.687], [6.388, 10.012, 16.318], [1.038, 1.984, 16.328], [3.716, 6.002, 16.322], [3.503, 1.676, 17.116], [6.184, 5.687, 17.098], [0.828, 9.692, 17.116], [3.931, 10.328, 17.119], [6.591, 2.303, 17.106], [1.245, 6.309, 17.098], [5.048, 8.004, 17.824], [7.725, 12.016, 17.829], [2.375, 3.994, 17.814], [5.292, 0.346, 18.521], [7.971, 4.349, 18.521], [2.623, 8.359, 18.515], [2.13, 11.658, 18.522], [4.806, 3.642, 18.518], [7.482, 7.654, 18.515], [6.384, 10.011, 19.138], [1.042, 1.989, 19.155], [3.714, 6.002, 19.138], [3.542, 1.724, 19.84], [6.215, 5.728, 19.825], [0.868, 9.721, 19.829], [3.886, 10.286, 19.837], [6.559, 2.267, 19.832], [1.214, 6.285, 19.822], [7.713, 12.017, 20.446], [2.387, 3.998, 20.454], [5.05, 8.005, 20.45], [4.856, 3.672, 21.247], [7.503, 7.68, 21.244], [2.149, 11.686, 21.266], [5.247, 0.313, 21.249], [7.949, 4.329, 21.26], [2.599, 8.334, 21.245], [6.396, 10.002, 21.956], [1.041, 1.995, 21.938], [3.704, 6.011, 21.952], [6.661, 2.352, 22.703], [1.269, 6.395, 22.679], [3.97, 10.347, 22.649], [3.439, 1.633, 22.704], [6.134, 5.671, 22.648], [0.813, 9.618, 22.679]]}}], "notes_on_the_results": {"notes": ["in cells 1, 2 and 3 the two interfaces together are rich in the semiconductor's anions, as the search could choose among a face's endings and add atoms; a real contact with fewer to draw on could have another barrier", "the chemical potentials given are in the middle of the range that the two crystals allow; the search could add or remove atoms at those, as if from a reservoir, and the interface energy includes what that gained; had the two crystals been their only source, with pure elements left over, the same cells would give about 1.9 J/m², or less if those elements reacted in turn", "the calculated gap is 0.2 to 0.4 eV narrower than the measured one"]}, "run_times": ["structure search with the learned potential PET-MAD, 3 runs (193 to 195 atoms): 943 to 1,021 s each on 16 vCPUs (AMD EPYC).", "r²SCAN relaxation in our DFT code, 3 runs (193 to 195 atoms): 336 to 585 s each on 16 vCPUs (AMD EPYC, Intel Xeon).", "r²SCAN single point in our DFT code (194 atoms): 251 s on 60 vCPUs (AMD EPYC).", "r²SCAN single point in our DFT code, 2 runs (193 to 195 atoms): 132 to 153 s each on 60 vCPUs (AMD EPYC, Intel Xeon)."]}